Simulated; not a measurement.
{"material": "Pd on Ga₂AsP(110)", "family": "semiconductors under one contact", "design": {"semiconductor": "Ga2AsP", "face": "(110)", "contact": "Pd"}, "name": "Pd on Ga₂AsP(110)", "semiconductor": "Ga2AsP", "semiconductor_face": "(110)", "contact": "Pd", "contact_structure": "fcc", "contact_space_group": "Fm-3m", "spin": "none, so any magnetic order is left out", "terminating_element": null, "segregated_element": null, "method": "Periodic cells of alternating semiconductor and contact, each with two interfaces and its own orientation of the contact, which takes the strain. The learned potential PET-MAD chose each cell's endings and arrangement. Our DFT code then relaxed all but the semiconductor's middle in r²SCAN (PAW, 480 eV). A barrier joins r²SCAN's Fermi level to the bulk's HSE06 band edges through the electrostatic potential in that middle, with spin–orbit coupling in the valence edge. It and the interface energy are means of the cell's two interfaces. The interface energy is against the bulk semiconductor and the strained contact, whose strain energy is the learned potential's, at the chemical potentials given, which are in the middle of any range that is left free, and against the pure element for any added atoms. That with no reservoir has each cell at the potentials that favour it least, of those that the two crystals allow with the difference between the two mixed elements held as given. A relaxation has settled once its forces are under 0.12 eV/Å and the next step promises under 0.03 eV, or once they are under 0.35 eV/Å and two steps have gained under 0.03 eV.", "check_against_measurements": {"summary": "The calculated electron barriers were compared with 84 published values, for cleanly laid metals and a few silicides on 16 semiconductors, and their difference between two semiconductors under one contact was 0.42 eV off (root mean square), or 0.38 eV without two partly finished cases. Diamond, SiC, GaN and ZnO were then set aside, as their barriers had been 0.6 to 1.2 eV off in separate checks of changing the contact, and on the other eleven it was 0.30 eV off, against 0.58 eV for predicting none, with barriers that were 0.16 eV too low on average, and nearly 0.4 eV on ZnS, ZnTe and CdTe. The difference between two contacts on one III–V crystal was worse than predicting none, and so was that between two nitrides or other such compounds on Si or Ge. On Ge, counting a later comparison, six of the seven contacts that were calculated under 0.35 eV measure 0.49 to 0.60. The ordered alloys, InAs, GaSb, AlSb, AlP, BP, BAs, BeTe, CdSe, the polar faces of CdS, compound contacts on any of these but Si and Ge, hole barriers, interface energies and the effect of changing the face are unchecked.", "properties": {"electron barrier": {"bar": "missed, with an error in a change of 0.42 eV, against a bar of 0.40 and 1.50 for predicting no change, once two partly finished cases are counted", "least_change_taken_as_resolved": "0.45 eV"}}, "failed": {"a barrier's change between two contacts on one III–V crystal": "an error in a change of 0.22 eV, against a bar of 0.40 and 0.17 for predicting no change", "a barrier's change between two nitrides or other such compounds on Si or Ge": "an error in a change of 0.36 eV, against a bar of 0.40 and 0.26 for predicting no change"}}, "notes": ["arsenic's chemical potential is against its layers as r²SCAN relaxed them, which lie much further apart than in grey arsenic", "every interface is clean and at 0 K; the search lets the outer 3 to 4 Å of each crystal mix, which for a reactive metal can take up most or all of the contact, as that may be only 11 Å thick", "the search is short and can miss the lowest arrangement, and the barriers have no image lowering or band bending", "the k-mesh is shifted to leave out the zone's centre, so states at a band's very edge aren't sampled; a negative barrier means that the Fermi level lies in the band, and its size is rough", "VASP supplied the band edges' small steps from the k-mesh to the true extrema, and the spin–orbit shift", "the two mixed elements' chemical potentials differ as the energies of formation of GaAs and GaP do, or as nearly as the contact allows", "Ga₂AsP is an ordered crystal, which stands for the alloy with equal parts"], "caution": "Some of these results are doubtful; see the notes after them.", "electron_barrier_eV": 1.26, "hole_barrier_eV": 0.54, "hse06_band_gap_eV": 1.81, "interface_energy_J_per_m2": -1.72, "interface_energy_with_no_reservoir_J_per_m2": -1.59, "values_are": "means over the cells", "cells_without_a_result": 0, "barrier_standard_error_eV": 0.08, "barrier_standard_error_is": "from the 0.14 eV by which such a contact's cells usually scatter", "chemical_potentials_against_the_elements_eV": {"Ga": -0.44, "As": -0.44, "P": -0.59, "Pd": 0.0}, "cells": [{"contact_face": "(111)", "contact_strains_percent": [5.7, -6.2], "area_angstrom2": 65.6, "formula": "As20Ga44P21Pd61", "electron_barrier_eV": 1.38, "hole_barrier_eV": 0.43, "interface_energy_J_per_m2": -1.97, "rough_electron_barriers_at_the_semiconductors_upper_and_lower_faces_from_the_field_in_its_middle_eV": [1.32, 1.44], "depth_of_the_deepest_atom_whose_bonding_differs_from_the_bulks_angstrom": 3.9, "k_mesh": [6, 2, 1], "largest_force_eV_per_angstrom": 0.048, "relaxation_settled": true, "thickest_mixed_layer_angstrom": 7.2, "contact_atoms": 61, "contact_atoms_over_3.6_angstrom_from_the_semiconductors": 5, "structure_from_the_learned_potential": {"lattice_angstrom": [[0.0, 5.561, 0.0], [-11.791, 0.0, 0.0], [0.776, 0.668, 40.095]], "species": ["As", "Ga", "Pd", "Pd", "Pd", "Pd", "Pd", "Pd", "Pd", "Ga", "Pd", "Ga", "As", "Pd", "Pd", "Ga", "Pd", "Pd", "Ga", "Pd", "P", "Pd", "Pd", "Pd", "Ga", "Pd", "Ga", "P", "P", "Pd", "Pd", "Pd", "Pd", "Ga", "Ga", "Ga", "As", "As", "As", "Ga", "P", "Ga", "P", "Ga", "P", "As", "Ga", "As", "Ga", "As", "Ga", "Ga", "P", "Ga", "P", "Ga", "P", "As", "Ga", "As", "Ga", "As", "Ga", "Ga", "P", "Ga", "P", "Ga", "P", "As", "Ga", "As", "Ga", "As", "Ga", "Ga", "P", "Ga", "P", "Ga", "P", "As", "As", "As", "Ga", "Ga", "Ga", "Ga", "Ga", "Ga", "P", "P", "P", "As", "As", "Pd", "As", "Pd", "Pd", "Ga", "Pd", "Pd", "Ga", "Pd", "Ga", "Pd", "Pd", "Pd", "Pd", "Pd", "Ga", "P", "Pd", "Ga", "Pd", "P", "Pd", "Pd", "Pd", "Pd", "Pd", "Pd", "Pd", "Ga", "Ga", "P", "Pd", "Pd", "Pd", "Pd", "Pd", "Pd", "Pd", "Pd", "Pd", "Pd", "Pd", "Pd", "Pd", "Pd", "Pd", "Pd", "Pd", "Pd", "Pd", "Pd"], "cartesian_positions_angstrom": [[-10.111, 1.139, -16.202], [-7.498, 4.958, -15.76], [-0.437, 2.279, -15.924], [-3.123, 1.902, -15.724], [-0.142, 4.985, -15.767], [-2.963, 4.673, -15.585], [-5.457, 3.486, -15.345], [-5.604, 0.858, -15.053], [-8.228, 2.507, -15.153], [-10.63, 3.063, -14.177], [-9.485, 5.265, -14.359], [-1.524, 0.789, -14.176], [-4.392, 4.905, -13.628], [-1.348, 3.504, -13.645], [-6.898, 4.63, -13.255], [-6.832, 1.979, -13.115], [-3.828, 1.896, -13.059], [-9.074, 3.446, -12.088], [-11.107, 4.976, -12.113], [-11.561, 2.22, -11.81], [-2.482, 3.293, -11.609], [-1.689, 5.554, -11.817], [-8.895, 0.721, -11.938], [-4.742, 4.015, -11.303], [-4.691, 1.248, -10.862], [-6.935, 2.269, -10.52], [-7.247, 4.781, -10.774], [-9.761, 2.144, -10.225], [-1.618, 1.828, -10.129], [-11.429, 0.456, -9.772], [-3.038, 0.121, -9.482], [-8.62, 0.469, -9.112], [-5.808, 5.684, -8.959], [-5.941, 2.5, -8.007], [-9.874, 2.868, -7.855], [-1.884, 2.824, -7.907], [0.014, 4.368, -7.977], [-4.017, 4.072, -7.894], [-7.779, 4.128, -7.775], [-7.847, 0.072, -5.857], [-9.826, 1.412, -5.928], [-3.931, 0.012, -5.924], [-5.878, 1.372, -5.882], [0.004, 0.061, -5.906], [-1.97, 1.406, -5.949], [-7.861, 4.171, -3.931], [-9.826, 2.732, -3.931], [-3.93, 4.171, -3.931], [-5.896, 2.732, -3.931], [0.0, 4.171, -3.931], [-1.965, 2.732, -3.931], [-7.861, 0.049, -1.965], [-9.826, 1.39, -1.965], [-3.93, 0.049, -1.965], [-5.896, 1.39, -1.965], [0.0, 0.049, -1.965], [-1.965, 1.39, -1.965], [-7.861, 4.171, 0.0], [-9.826, 2.732, 0.0], [-3.93, 4.171, 0.0], [-5.896, 2.732, 0.0], [0.0, 4.171, 0.0], [-1.965, 2.732, 0.0], [-7.861, 0.049, 1.965], [-9.826, 1.39, 1.965], [-3.93, 0.049, 1.965], [-5.896, 1.39, 1.965], [0.0, 0.049, 1.965], [-1.965, 1.39, 1.965], [-7.861, 4.171, 3.931], [-9.826, 2.732, 3.931], [-3.93, 4.171, 3.931], [-5.896, 2.732, 3.931], [0.0, 4.171, 3.931], [-1.965, 2.732, 3.931], [-7.864, 0.044, 5.905], [-9.825, 1.395, 5.904], [-3.938, 0.053, 5.892], [-5.903, 1.398, 5.912], [-0.002, 0.06, 5.88], [-1.974, 1.397, 5.902], [-11.792, 4.153, 7.806], [-3.941, 4.153, 7.838], [-7.868, 4.152, 7.868], [-9.834, 2.714, 7.907], [-1.968, 2.731, 7.896], [-5.905, 2.721, 7.915], [-0.022, 5.64, 9.701], [-3.937, 5.695, 9.7], [-7.868, 5.672, 9.754], [-9.85, 1.417, 9.905], [-1.968, 1.434, 9.894], [-5.898, 1.451, 9.932], [-0.101, 4.086, 11.621], [-3.879, 4.242, 11.76], [-9.81, 2.527, 11.983], [-7.887, 4.243, 11.865], [-1.998, 2.497, 12.008], [-5.825, 2.553, 12.035], [-7.829, 1.253, 12.852], [-10.193, 5.106, 13.011], [-1.851, 5.19, 13.187], [-11.779, 1.477, 13.15], [-5.86, 5.205, 13.166], [-3.899, 1.191, 12.99], [-3.862, 3.401, 14.211], [-9.421, 1.461, 14.762], [-8.104, 4.029, 14.473], [-6.395, 1.768, 14.98], [-1.31, 2.596, 15.006], [-10.582, 3.595, 15.098], [-2.196, 4.676, 15.582], [-0.076, 0.109, 15.326], [-5.745, 4.169, 15.569], [-3.973, 0.559, 15.419], [-7.851, 0.223, 15.955], [-1.841, 0.691, 17.353], [-8.933, 4.149, 17.223], [-2.349, 3.464, 17.532], [-8.824, 1.443, 17.532], [-6.308, 2.899, 17.678], [-11.365, 2.542, 17.224], [-6.172, 0.125, 17.598], [-4.143, 1.61, 17.783], [-11.102, 5.468, 17.711], [-4.449, 4.277, 18.552], [-5.09, 0.339, 20.148], [-5.154, 3.014, 20.272], [-7.436, 1.528, 19.966], [-7.427, 4.339, 19.854], [-9.735, 2.838, 19.638], [-0.314, 1.227, 19.618], [-9.699, 0.027, 19.745], [-0.29, 3.984, 19.512], [-2.76, 2.077, 19.829], [-2.656, 4.93, 19.861], [-6.034, 1.789, 22.574], [-5.996, 4.528, 22.326], [-8.306, 3.038, 22.12], [-8.349, 0.177, 22.335], [-10.644, 4.241, 21.906], [-1.176, 2.732, 21.894], [-10.67, 1.458, 21.883], [-1.138, 5.503, 22.03], [-3.476, 3.873, 22.281], [-3.518, 1.064, 22.352]]}, "structure_relaxed_in_r2scan": {"lattice_angstrom": [[0.0, 5.561, 0.0], [-11.791, 0.0, 0.0], [0.736, 0.716, 40.097]], "species": ["As", "Ga", "Pd", "Pd", "Pd", "Pd", "Pd", "Pd", "Pd", "Ga", "Pd", "Ga", "As", "Pd", "Pd", "Ga", "Pd", "Pd", "Ga", "Pd", "P", "Pd", "Pd", "Pd", "Ga", "Pd", "Ga", "P", "P", "Pd", "Pd", "Pd", "Pd", "Ga", "Ga", "Ga", "As", "As", "As", "Ga", "P", "Ga", "P", "Ga", "P", "As", "Ga", "As", "Ga", "As", "Ga", "Ga", "P", "Ga", "P", "Ga", "P", "As", "Ga", "As", "Ga", "As", "Ga", "Ga", "P", "Ga", "P", "Ga", "P", "As", "Ga", "As", "Ga", "As", "Ga", "Ga", "P", "Ga", "P", "Ga", "P", "As", "As", "As", "Ga", "Ga", "Ga", "Ga", "Ga", "Ga", "P", "P", "P", "As", "As", "Pd", "As", "Pd", "Pd", "Ga", "Pd", "Pd", "Ga", "Pd", "Ga", "Pd", "Pd", "Pd", "Pd", "Pd", "Ga", "P", "Pd", "Ga", "Pd", "P", "Pd", "Pd", "Pd", "Pd", "Pd", "Pd", "Pd", "Ga", "Ga", "P", "Pd", "Pd", "Pd", "Pd", "Pd", "Pd", "Pd", "Pd", "Pd", "Pd", "Pd", "Pd", "Pd", "Pd", "Pd", "Pd", "Pd", "Pd", "Pd", "Pd"], "cartesian_positions_angstrom": [[-10.131, 1.117, -16.201], [-7.491, 4.882, -15.744], [-0.441, 2.281, -15.92], [-3.135, 1.903, -15.742], [-0.139, 4.972, -15.797], [-2.946, 4.669, -15.67], [-5.486, 3.369, -15.38], [-5.528, 0.738, -15.03], [-8.317, 2.502, -15.16], [-10.692, 3.085, -14.136], [-9.483, 5.234, -14.365], [-1.556, 0.755, -14.216], [-4.348, 4.71, -13.688], [-1.42, 3.422, -13.618], [-6.888, 4.525, -13.263], [-6.829, 1.906, -13.218], [-3.942, 2.085, -13.057], [-9.128, 3.484, -12.058], [-11.04, 5.051, -12.085], [-11.542, 2.149, -11.824], [-2.472, 3.362, -11.513], [-1.613, 5.545, -11.853], [-8.815, 0.747, -11.997], [-4.71, 4.042, -11.164], [-4.622, 1.397, -10.781], [-6.929, 2.296, -10.627], [-7.206, 4.796, -10.799], [-9.742, 2.112, -10.237], [-1.62, 1.826, -10.122], [-11.458, 0.491, -9.703], [-3.012, 0.065, -9.527], [-8.585, 0.437, -9.188], [-5.788, 5.797, -8.989], [-5.996, 2.545, -7.982], [-9.858, 2.857, -7.862], [-1.902, 2.826, -7.898], [0.02, 4.344, -7.961], [-4.043, 4.085, -7.908], [-7.807, 4.17, -7.744], [-7.857, 0.087, -5.831], [-9.832, 1.418, -5.922], [-3.927, 0.021, -5.93], [-5.884, 1.369, -5.873], [0.002, 0.064, -5.902], [-1.967, 1.412, -5.943], [-7.861, 4.171, -3.931], [-9.826, 2.732, -3.931], [-3.93, 4.171, -3.931], [-5.896, 2.732, -3.931], [0.0, 4.171, -3.931], [-1.965, 2.732, -3.931], [-7.861, 0.049, -1.965], [-9.826, 1.39, -1.965], [-3.93, 0.049, -1.965], [-5.896, 1.39, -1.965], [0.0, 0.049, -1.965], [-1.965, 1.39, -1.965], [-7.861, 4.171, 0.0], [-9.826, 2.732, 0.0], [-3.93, 4.171, 0.0], [-5.896, 2.732, 0.0], [0.0, 4.171, 0.0], [-1.965, 2.732, 0.0], [-7.861, 0.049, 1.965], [-9.826, 1.39, 1.965], [-3.93, 0.049, 1.965], [-5.896, 1.39, 1.965], [0.0, 0.049, 1.965], [-1.965, 1.39, 1.965], [-7.861, 4.171, 3.931], [-9.826, 2.732, 3.931], [-3.93, 4.171, 3.931], [-5.896, 2.732, 3.931], [0.0, 4.171, 3.931], [-1.965, 2.732, 3.931], [-7.858, 0.041, 5.9], [-9.818, 1.391, 5.9], [-3.932, 0.046, 5.892], [-5.896, 1.39, 5.91], [0.003, 0.06, 5.872], [-1.968, 1.391, 5.901], [-11.788, 4.155, 7.804], [-3.932, 4.154, 7.851], [-7.859, 4.153, 7.87], [-9.827, 2.708, 7.892], [-1.961, 2.717, 7.888], [-5.895, 2.705, 7.907], [-0.011, 5.634, 9.714], [-3.935, 5.678, 9.732], [-7.851, 5.662, 9.769], [-9.832, 1.408, 9.89], [-1.96, 1.419, 9.881], [-5.889, 1.441, 9.924], [-0.065, 4.061, 11.616], [-3.872, 4.24, 11.789], [-9.769, 2.568, 11.963], [-7.84, 4.238, 11.857], [-2.004, 2.525, 12.003], [-5.804, 2.54, 12.051], [-7.815, 1.218, 12.858], [-10.159, 5.144, 12.992], [-1.824, 5.209, 13.154], [-11.749, 1.525, 13.105], [-5.816, 5.16, 13.206], [-3.887, 1.208, 12.987], [-3.797, 3.366, 14.327], [-9.398, 1.503, 14.771], [-8.106, 4.051, 14.458], [-6.399, 1.792, 14.979], [-1.17, 2.713, 14.994], [-10.518, 3.642, 15.191], [-2.16, 4.754, 15.535], [-0.037, 0.158, 15.263], [-5.73, 4.156, 15.61], [-4.009, 0.564, 15.416], [-7.841, 0.223, 15.969], [-1.834, 0.732, 17.256], [-8.936, 4.18, 17.249], [-2.474, 3.468, 17.412], [-8.754, 1.474, 17.55], [-6.252, 2.852, 17.72], [-11.335, 2.516, 17.249], [-6.191, 0.058, 17.655], [-4.14, 1.476, 17.868], [-11.11, 5.472, 17.696], [-4.482, 4.179, 18.686], [-5.13, 0.273, 20.208], [-5.216, 2.926, 20.364], [-7.478, 1.479, 20.012], [-7.471, 4.306, 19.854], [-9.775, 2.831, 19.628], [-0.35, 1.234, 19.597], [-9.735, 0.023, 19.745], [-0.337, 3.983, 19.462], [-2.76, 2.243, 19.783], [-2.66, 5.09, 19.703], [-6.106, 1.748, 22.664], [-6.081, 4.479, 22.346], [-8.364, 3.033, 22.093], [-8.415, 0.181, 22.358], [-10.695, 4.267, 21.896], [-1.216, 2.792, 21.894], [-10.708, 1.495, 21.85], [-1.191, 5.577, 21.956], [-3.485, 4.074, 22.2], [-3.542, 1.256, 22.285]]}}, {"contact_face": "(110)", "contact_strains_percent": [0.6, 0.6], "area_angstrom2": 65.6, "formula": "As20Ga45P23Pd60", "electron_barrier_eV": 1.18, "hole_barrier_eV": 0.62, "interface_energy_J_per_m2": -1.58, "k_mesh": [4, 4, 1], "largest_force_eV_per_angstrom": 0.073, "relaxation_settled": true, "thickest_mixed_layer_angstrom": 5.6, "contact_atoms": 60, "contact_atoms_over_3.6_angstrom_from_the_semiconductors": 9, "structure_from_the_learned_potential": {"lattice_angstrom": [[3.93, 5.561, 0.0], [-7.861, 5.561, 0.0], [-3.294, -1.117, 41.127]], "species": ["P", "Pd", "Pd", "Pd", "Pd", "Pd", "Ga", "Ga", "Ga", "Pd", "Pd", "Ga", "Pd", "P", "Pd", "Pd", "Pd", "Pd", "Pd", "Pd", "Pd", "Ga", "Pd", "Pd", "Pd", "As", "Ga", "As", "P", "P", "Ga", "P", "Ga", "Ga", "Ga", "Ga", "Ga", "As", "As", "As", "Ga", "P", "Ga", "P", "Ga", "P", "As", "Ga", "As", "Ga", "As", "Ga", "Ga", "P", "Ga", "P", "Ga", "P", "As", "Ga", "As", "Ga", "As", "Ga", "Ga", "P", "Ga", "P", "Ga", "P", "As", "Ga", "As", "Ga", "As", "Ga", "Ga", "P", "Ga", "P", "Ga", "P", "As", "As", "As", "Ga", "Ga", "Ga", "Ga", "Ga", "P", "P", "P", "Ga", "As", "Ga", "As", "As", "Ga", "Pd", "Pd", "Pd", "Pd", "Pd", "Pd", "P", "Pd", "Pd", "Ga", "Pd", "Pd", "Pd", "P", "Pd", "P", "Pd", "Ga", "Ga", "Pd", "Pd", "Pd", "Pd", "Pd", "Ga", "Pd", "Pd", "Pd", "Pd", "Pd", "Pd", "Pd", "Pd", "Pd", "Pd", "Pd", "Pd", "Pd", "Pd", "Pd", "Pd", "Pd", "Pd", "Pd", "Pd", "Pd", "Pd", "Pd", "Pd"], "cartesian_positions_angstrom": [[2.607, 4.652, -17.475], [-4.475, 6.418, -16.81], [-3.161, 2.538, -16.682], [-0.563, 3.486, -16.601], [-7.154, 5.466, -16.488], [-1.906, 7.33, -16.431], [-5.09, 4.254, -15.69], [-6.486, 7.745, -15.548], [-0.183, 5.746, -15.464], [2.107, 4.699, -15.288], [-2.633, 4.742, -15.042], [-1.854, 1.872, -14.672], [-3.249, 9.088, -14.367], [-2.557, 6.907, -14.219], [-4.824, 6.504, -14.16], [-0.317, 8.105, -14.071], [-0.119, 3.504, -13.928], [0.178, 0.674, -13.76], [-1.073, 5.844, -12.765], [1.64, 5.383, -12.681], [-3.573, 4.727, -12.231], [-5.855, 5.518, -12.166], [-2.015, 2.436, -12.006], [-6.009, 8.081, -11.958], [-3.122, 7.541, -11.924], [-4.146, 9.841, -11.949], [-0.609, 8.166, -11.545], [-0.113, 3.867, -11.523], [1.94, 6.957, -9.902], [-5.93, 6.973, -9.866], [-3.945, 5.609, -9.966], [-1.911, 7.042, -9.805], [-3.969, 11.189, -9.764], [0.011, 5.606, -9.709], [-1.988, 2.701, -7.898], [-5.903, 8.267, -7.856], [-1.931, 8.364, -7.826], [-3.888, 4.22, -7.926], [-3.946, 9.704, -7.856], [-0.017, 4.124, -7.807], [-3.917, 5.607, -5.914], [-1.954, 6.964, -5.895], [-0.012, 0.042, -5.899], [-5.896, 6.933, -5.891], [0.001, 5.61, -5.878], [1.958, 6.952, -5.901], [-3.93, 4.171, -3.931], [-1.965, 8.293, -3.931], [-3.93, 9.732, -3.931], [-5.896, 8.293, -3.931], [0.0, 4.171, -3.931], [-1.965, 2.732, -3.931], [-3.93, 5.61, -1.965], [-1.965, 6.951, -1.965], [0.0, 0.049, -1.965], [-5.896, 6.951, -1.965], [0.0, 5.61, -1.965], [1.965, 6.951, -1.965], [-3.93, 4.171, 0.0], [-1.965, 8.293, 0.0], [-3.93, 9.732, 0.0], [-5.896, 8.293, 0.0], [0.0, 4.171, 0.0], [-1.965, 2.732, 0.0], [-3.93, 5.61, 1.965], [-1.965, 6.951, 1.965], [0.0, 0.049, 1.965], [-5.896, 6.951, 1.965], [0.0, 5.61, 1.965], [1.965, 6.951, 1.965], [-3.93, 4.171, 3.931], [-1.965, 8.293, 3.931], [-3.93, 9.732, 3.931], [-5.896, 8.293, 3.931], [0.0, 4.171, 3.931], [-1.965, 2.732, 3.931], [-3.951, 5.622, 5.859], [-1.977, 6.923, 5.877], [-0.004, 0.046, 5.891], [-5.913, 6.964, 5.892], [0.011, 5.59, 5.951], [1.981, 6.953, 5.904], [-3.941, 4.062, 7.714], [-3.945, 9.724, 7.863], [0.01, 4.244, 8.019], [-5.923, 8.335, 7.848], [-1.921, 2.754, 7.866], [-2.001, 8.251, 7.841], [-3.914, 5.479, 9.601], [3.822, 5.703, 9.732], [-5.859, 6.795, 9.668], [-2.029, 6.899, 9.802], [1.952, 7.126, 9.898], [0.093, 5.59, 10.167], [-3.751, 4.317, 11.783], [-2.718, 7.95, 11.827], [-4.391, 10.421, 12.014], [-5.524, 7.656, 11.81], [-1.344, 2.784, 11.958], [-1.464, 5.294, 12.183], [1.056, 4.181, 12.196], [-6.042, 4.6, 12.798], [0.414, 1.398, 13.168], [-0.604, 7.859, 13.174], [-3.978, 6.422, 13.384], [0.303, 5.789, 13.768], [-2.075, 1.934, 14.353], [2.92, 4.874, 14.535], [-3.917, 4.231, 14.63], [0.163, 3.661, 14.872], [-2.775, 8.625, 14.988], [-1.773, 5.77, 15.027], [-0.064, 1.235, 15.519], [-5.851, 5.636, 15.724], [-3.832, 6.845, 15.836], [-0.278, 7.97, 16.193], [-1.745, 3.509, 16.455], [1.736, 4.334, 16.619], [-3.442, 5.049, 17.247], [2.187, 6.676, 17.269], [-4.276, 8.429, 17.396], [0.877, 2.067, 17.409], [-0.419, 5.547, 17.427], [-1.852, 9.421, 17.725], [0.21, 8.093, 18.825], [-3.76, 10.806, 18.76], [-2.358, 7.109, 18.769], [-1.126, 3.379, 18.824], [1.521, 4.305, 19.014], [-5.131, 6.202, 18.913], [-0.458, 5.77, 20.2], [-4.376, 8.472, 20.247], [-3.11, 4.84, 20.188], [2.153, 6.658, 20.218], [0.848, 1.99, 20.26], [-1.793, 9.423, 20.279], [-1.156, 3.45, 21.476], [-5.023, 6.13, 21.733], [0.142, 8.05, 21.629], [1.542, 4.402, 21.723], [-3.735, 10.84, 21.607], [-2.44, 7.068, 21.64], [2.155, 6.842, 23.084], [-1.8, 9.404, 23.106], [-0.472, 5.731, 23.019], [0.899, 2.044, 23.042], [-4.386, 8.472, 22.988], [-3.048, 4.654, 23.146]]}, "structure_relaxed_in_r2scan": {"lattice_angstrom": [[3.93, 5.561, 0.0], [-7.861, 5.561, 0.0], [-3.311, -1.113, 41.142]], "species": ["P", "Pd", "Pd", "Pd", "Pd", "Pd", "Ga", "Ga", "Ga", "Pd", "Pd", "Ga", "Pd", "P", "Pd", "Pd", "Pd", "Pd", "Pd", "Pd", "Pd", "Ga", "Pd", "Pd", "Pd", "As", "Ga", "As", "P", "P", "Ga", "P", "Ga", "Ga", "Ga", "Ga", "Ga", "As", "As", "As", "Ga", "P", "Ga", "P", "Ga", "P", "As", "Ga", "As", "Ga", "As", "Ga", "Ga", "P", "Ga", "P", "Ga", "P", "As", "Ga", "As", "Ga", "As", "Ga", "Ga", "P", "Ga", "P", "Ga", "P", "As", "Ga", "As", "Ga", "As", "Ga", "Ga", "P", "Ga", "P", "Ga", "P", "As", "As", "As", "Ga", "Ga", "Ga", "Ga", "Ga", "P", "P", "P", "Ga", "As", "Ga", "As", "As", "Ga", "Pd", "Pd", "Pd", "Pd", "Pd", "Pd", "P", "Pd", "Pd", "Ga", "Pd", "Pd", "Pd", "P", "Pd", "P", "Pd", "Ga", "Ga", "Pd", "Pd", "Pd", "Pd", "Pd", "Ga", "Pd", "Pd", "Pd", "Pd", "Pd", "Pd", "Pd", "Pd", "Pd", "Pd", "Pd", "Pd", "Pd", "Pd", "Pd", "Pd", "Pd", "Pd", "Pd", "Pd", "Pd", "Pd", "Pd", "Pd"], "cartesian_positions_angstrom": [[2.61, 4.657, -17.538], [-4.472, 6.421, -16.794], [-3.136, 2.518, -16.671], [-0.561, 3.48, -16.6], [-7.118, 5.435, -16.54], [-1.9, 7.347, -16.436], [-5.064, 4.237, -15.692], [-6.478, 7.722, -15.574], [-0.168, 5.735, -15.47], [2.128, 4.654, -15.36], [-2.636, 4.744, -15.06], [-1.837, 1.892, -14.638], [-3.246, 9.09, -14.367], [-2.569, 6.92, -14.245], [-4.826, 6.518, -14.139], [-0.305, 8.063, -14.084], [-0.082, 3.493, -13.94], [0.205, 0.68, -13.822], [-1.108, 5.815, -12.813], [1.636, 5.42, -12.798], [-3.61, 4.719, -12.218], [-5.885, 5.475, -12.186], [-1.989, 2.474, -11.982], [-6.002, 8.061, -11.898], [-3.133, 7.537, -11.934], [-4.178, 9.864, -11.986], [-0.592, 8.127, -11.575], [-0.068, 3.926, -11.511], [1.921, 6.971, -9.88], [-5.943, 6.981, -9.803], [-3.964, 5.62, -9.958], [-1.908, 7.024, -9.811], [-3.983, 11.204, -9.796], [0.01, 5.589, -9.676], [-1.993, 2.7, -7.884], [-5.907, 8.278, -7.831], [-1.942, 8.353, -7.839], [-3.901, 4.217, -7.916], [-3.948, 9.719, -7.868], [-0.021, 4.125, -7.762], [-3.919, 5.612, -5.911], [-1.962, 6.973, -5.897], [-0.011, 0.042, -5.902], [-5.896, 6.934, -5.882], [-0.01, 5.623, -5.863], [1.956, 6.95, -5.895], [-3.93, 4.171, -3.931], [-1.965, 8.293, -3.931], [-3.93, 9.732, -3.931], [-5.896, 8.293, -3.931], [0.0, 4.171, -3.931], [-1.965, 2.732, -3.931], [-3.93, 5.61, -1.965], [-1.965, 6.951, -1.965], [0.0, 0.049, -1.965], [-5.896, 6.951, -1.965], [0.0, 5.61, -1.965], [1.965, 6.951, -1.965], [-3.93, 4.171, 0.0], [-1.965, 8.293, 0.0], [-3.93, 9.732, 0.0], [-5.896, 8.293, 0.0], [0.0, 4.171, 0.0], [-1.965, 2.732, 0.0], [-3.93, 5.61, 1.965], [-1.965, 6.951, 1.965], [0.0, 0.049, 1.965], [-5.896, 6.951, 1.965], [0.0, 5.61, 1.965], [1.965, 6.951, 1.965], [-3.93, 4.171, 3.931], [-1.965, 8.293, 3.931], [-3.93, 9.732, 3.931], [-5.896, 8.293, 3.931], [0.0, 4.171, 3.931], [-1.965, 2.732, 3.931], [-3.954, 5.629, 5.86], [-1.976, 6.932, 5.873], [-0.006, 0.048, 5.894], [-5.912, 6.971, 5.898], [0.01, 5.601, 5.944], [1.98, 6.959, 5.903], [-3.945, 4.076, 7.709], [-3.939, 9.741, 7.87], [0.004, 4.262, 8.003], [-5.924, 8.353, 7.841], [-1.924, 2.765, 7.857], [-2.003, 8.254, 7.831], [-3.922, 5.486, 9.611], [3.814, 5.719, 9.755], [-5.865, 6.811, 9.655], [-2.037, 6.923, 9.785], [1.941, 7.135, 9.89], [0.076, 5.588, 10.174], [-3.724, 4.298, 11.782], [-2.711, 7.997, 11.804], [-4.367, 10.318, 11.998], [-5.502, 7.653, 11.811], [-1.378, 2.786, 11.949], [-1.444, 5.302, 12.221], [1.029, 4.136, 12.184], [-6.01, 4.626, 12.831], [0.404, 1.413, 13.144], [-0.609, 7.83, 13.186], [-3.929, 6.419, 13.348], [0.308, 5.761, 13.795], [-2.083, 1.901, 14.342], [2.968, 4.866, 14.57], [-3.909, 4.24, 14.595], [0.157, 3.624, 14.86], [-2.774, 8.571, 14.953], [-1.773, 5.765, 15.062], [-0.05, 1.242, 15.508], [-5.885, 5.563, 15.787], [-3.88, 6.826, 15.806], [-0.252, 8.003, 16.183], [-1.772, 3.509, 16.44], [1.696, 4.34, 16.608], [-3.434, 5.076, 17.266], [2.22, 6.67, 17.25], [-4.271, 8.443, 17.363], [0.914, 2.041, 17.412], [-0.421, 5.574, 17.421], [-1.84, 9.393, 17.776], [0.215, 8.097, 18.821], [-3.74, 10.797, 18.77], [-2.379, 7.119, 18.8], [-1.114, 3.381, 18.792], [1.531, 4.308, 18.994], [-5.113, 6.194, 18.949], [-0.451, 5.776, 20.189], [-4.376, 8.478, 20.248], [-3.104, 4.839, 20.211], [2.156, 6.663, 20.205], [0.848, 1.988, 20.258], [-1.782, 9.422, 20.314], [-1.142, 3.453, 21.448], [-5.015, 6.136, 21.765], [0.16, 8.049, 21.639], [1.549, 4.407, 21.697], [-3.738, 10.836, 21.623], [-2.434, 7.071, 21.659], [2.162, 6.85, 23.085], [-1.79, 9.405, 23.136], [-0.451, 5.735, 23.014], [0.885, 2.04, 23.026], [-4.382, 8.491, 22.996], [-3.026, 4.64, 23.166]]}}, {"contact_face": "(100)", "contact_strains_percent": [6.7, 0.6], "area_angstrom2": 65.6, "formula": "As21Ga46P23Pd58", "electron_barrier_eV": 1.23, "hole_barrier_eV": 0.58, "interface_energy_J_per_m2": -1.6, "k_mesh": [6, 2, 1], "largest_force_eV_per_angstrom": 0.094, "relaxation_settled": true, "thickest_mixed_layer_angstrom": 7.0, "contact_atoms": 58, "contact_atoms_over_3.6_angstrom_from_the_semiconductors": 5, "structure_from_the_learned_potential": {"lattice_angstrom": [[0.0, 5.561, 0.0], [-11.791, 0.0, 0.0], [4.012, -1.424, 41.514]], "species": ["P", "Ga", "Pd", "Pd", "Pd", "Pd", "Pd", "Pd", "Pd", "P", "Ga", "Ga", "Ga", "Pd", "Pd", "Pd", "Pd", "Pd", "Pd", "Pd", "Pd", "Pd", "Ga", "Ga", "As", "As", "Ga", "Pd", "As", "P", "P", "Ga", "P", "Ga", "Ga", "Ga", "Ga", "Ga", "As", "As", "As", "Ga", "P", "Ga", "P", "Ga", "P", "As", "Ga", "As", "Ga", "As", "Ga", "Ga", "P", "Ga", "P", "Ga", "P", "As", "Ga", "As", "Ga", "As", "Ga", "Ga", "P", "Ga", "P", "Ga", "P", "As", "Ga", "As", "Ga", "As", "Ga", "Ga", "P", "Ga", "P", "Ga", "P", "As", "As", "As", "Ga", "Ga", "Ga", "Ga", "Ga", "Ga", "P", "P", "P", "Pd", "As", "Pd", "Pd", "Pd", "Ga", "Ga", "As", "Ga", "Pd", "Pd", "Pd", "Pd", "Pd", "Ga", "Pd", "P", "P", "As", "Pd", "Pd", "Pd", "Pd", "Pd", "Pd", "Pd", "Ga", "Ga", "P", "Pd", "Pd", "Pd", "Pd", "Pd", "Pd", "Pd", "Pd", "Pd", "Pd", "Pd", "Pd", "Pd", "Pd", "Pd", "Pd", "Pd", "Pd", "Pd", "Pd", "Pd", "Pd", "Pd", "Pd"], "cartesian_positions_angstrom": [[-5.637, 1.514, -18.488], [-2.21, 1.279, -17.419], [-8.635, 4.153, -16.871], [-11.405, 4.115, -16.897], [-8.617, 1.337, -16.963], [-11.496, 1.335, -16.868], [-5.765, 3.808, -16.942], [-2.417, 4.185, -16.665], [-5.658, 0.976, -16.27], [-4.276, 4.762, -15.451], [-10.113, 5.517, -15.294], [-7.416, 2.73, -15.299], [-0.818, 2.834, -15.139], [-3.088, 1.386, -15.181], [-10.026, 2.589, -14.784], [-7.711, 5.784, -14.531], [-5.187, 2.976, -14.213], [-2.529, 4.19, -13.847], [-0.239, 0.865, -13.631], [-5.063, 5.693, -13.286], [-9.731, 4.833, -12.914], [-7.872, 2.537, -12.871], [-2.714, 0.93, -12.795], [-10.449, 2.345, -12.25], [-7.307, 4.829, -12.281], [-0.163, 4.584, -11.969], [-5.626, 2.23, -11.832], [-1.691, 2.73, -11.652], [-3.859, 4.028, -11.653], [-9.854, 1.445, -9.982], [-1.952, 1.413, -9.77], [-7.85, 5.685, -9.953], [-5.835, 1.353, -9.683], [-11.802, 5.648, -9.75], [-3.858, 5.588, -9.688], [-9.815, 2.723, -7.952], [-1.955, 2.713, -7.803], [-5.902, 2.78, -7.815], [-7.878, 4.194, -7.978], [-11.776, 4.141, -7.861], [-3.909, 4.14, -7.767], [-7.875, 0.028, -5.941], [-9.815, 1.403, -5.937], [-3.932, 0.073, -5.866], [-5.915, 1.392, -5.885], [0.03, 0.032, -5.905], [-1.946, 1.37, -5.859], [-7.861, 4.171, -3.931], [-9.826, 2.732, -3.931], [-3.93, 4.171, -3.931], [-5.896, 2.732, -3.931], [0.0, 4.171, -3.931], [-1.965, 2.732, -3.931], [-7.861, 0.049, -1.965], [-9.826, 1.39, -1.965], [-3.93, 0.049, -1.965], [-5.896, 1.39, -1.965], [0.0, 0.049, -1.965], [-1.965, 1.39, -1.965], [-7.861, 4.171, 0.0], [-9.826, 2.732, 0.0], [-3.93, 4.171, 0.0], [-5.896, 2.732, 0.0], [0.0, 4.171, 0.0], [-1.965, 2.732, 0.0], [-7.861, 0.049, 1.965], [-9.826, 1.39, 1.965], [-3.93, 0.049, 1.965], [-5.896, 1.39, 1.965], [0.0, 0.049, 1.965], [-1.965, 1.39, 1.965], [-7.861, 4.171, 3.931], [-9.826, 2.732, 3.931], [-3.93, 4.171, 3.931], [-5.896, 2.732, 3.931], [0.0, 4.171, 3.931], [-1.965, 2.732, 3.931], [-7.85, 0.029, 5.918], [-9.819, 1.372, 5.856], [-3.941, 0.042, 5.899], [-5.906, 1.402, 5.93], [-0.015, 0.06, 5.883], [-1.978, 1.392, 5.902], [-0.0, 4.175, 7.831], [-3.924, 4.128, 7.849], [-7.895, 4.187, 7.929], [-9.855, 2.728, 7.786], [-5.929, 2.74, 7.929], [-1.93, 2.714, 7.893], [-3.885, 5.605, 9.758], [-7.945, 5.796, 9.771], [-11.687, 5.483, 9.865], [-9.917, 1.522, 9.788], [-1.864, 1.35, 9.864], [-5.831, 1.424, 9.965], [-10.256, 3.319, 11.296], [-3.897, 4.092, 11.682], [-5.925, 2.821, 11.812], [-6.79, 0.189, 12.017], [-3.257, 1.726, 11.845], [-0.915, 2.334, 12.059], [-0.121, 4.871, 12.395], [-9.139, 5.111, 12.71], [-8.27, 2.318, 12.498], [-10.692, 1.484, 13.315], [-4.284, 5.296, 13.676], [-6.833, 3.994, 14.103], [-1.551, 0.498, 13.987], [-0.754, 3.316, 14.534], [-6.162, 0.912, 14.683], [-8.488, 1.847, 15.038], [-2.848, 4.434, 15.219], [-11.604, 1.23, 15.414], [-9.106, 4.257, 15.125], [-3.062, 2.177, 15.7], [-5.656, 2.842, 16.164], [-4.444, 5.457, 16.554], [-1.354, 5.461, 16.727], [-7.471, 5.329, 16.608], [-10.516, 2.807, 16.775], [-10.31, 5.572, 16.826], [-1.267, 2.783, 17.321], [-7.795, 2.631, 17.323], [-4.44, 2.673, 18.118], [0.017, 4.15, 18.906], [-8.998, 4.116, 18.829], [-6.108, 4.115, 18.669], [-2.867, 4.157, 18.756], [0.02, 1.318, 18.873], [-8.991, 1.257, 18.878], [-6.091, 1.21, 18.596], [-2.82, 1.281, 18.725], [-10.364, 2.719, 20.783], [-7.427, 2.676, 20.62], [-4.567, 2.72, 20.542], [-1.472, 2.709, 20.82], [-10.336, 5.47, 20.846], [-7.419, 5.464, 20.676], [-4.57, 5.486, 20.59], [-1.451, 5.501, 20.763], [-8.778, 1.351, 22.605], [-6.026, 1.303, 22.578], [-3.321, 1.39, 22.518], [0.201, 1.365, 22.825], [-8.758, 4.017, 22.59], [-5.979, 4.072, 22.568], [-3.174, 4.07, 22.634], [0.014, 4.067, 22.88]]}, "structure_relaxed_in_r2scan": {"lattice_angstrom": [[0.0, 5.561, 0.0], [-11.791, 0.0, 0.0], [4.008, -1.474, 41.482]], "species": ["P", "Ga", "Pd", "Pd", "Pd", "Pd", "Pd", "Pd", "Pd", "P", "Ga", "Ga", "Ga", "Pd", "Pd", "Pd", "Pd", "Pd", "Pd", "Pd", "Pd", "Pd", "Ga", "Ga", "As", "As", "Ga", "Pd", "As", "P", "P", "Ga", "P", "Ga", "Ga", "Ga", "Ga", "Ga", "As", "As", "As", "Ga", "P", "Ga", "P", "Ga", "P", "As", "Ga", "As", "Ga", "As", "Ga", "Ga", "P", "Ga", "P", "Ga", "P", "As", "Ga", "As", "Ga", "As", "Ga", "Ga", "P", "Ga", "P", "Ga", "P", "As", "Ga", "As", "Ga", "As", "Ga", "Ga", "P", "Ga", "P", "Ga", "P", "As", "As", "As", "Ga", "Ga", "Ga", "Ga", "Ga", "Ga", "P", "P", "P", "Pd", "As", "Pd", "Pd", "Pd", "Ga", "Ga", "As", "Ga", "Pd", "Pd", "Pd", "Pd", "Pd", "Ga", "Pd", "P", "P", "As", "Pd", "Pd", "Pd", "Pd", "Pd", "Pd", "Pd", "Ga", "Ga", "P", "Pd", "Pd", "Pd", "Pd", "Pd", "Pd", "Pd", "Pd", "Pd", "Pd", "Pd", "Pd", "Pd", "Pd", "Pd", "Pd", "Pd", "Pd", "Pd", "Pd", "Pd", "Pd", "Pd", "Pd"], "cartesian_positions_angstrom": [[-5.613, 1.588, -18.458], [-2.196, 1.316, -17.383], [-8.61, 4.179, -16.884], [-11.374, 4.152, -16.904], [-8.606, 1.365, -16.982], [-11.467, 1.372, -16.894], [-5.745, 3.837, -16.912], [-2.376, 4.294, -16.639], [-5.616, 1.005, -16.245], [-4.244, 4.792, -15.444], [-10.062, 5.564, -15.307], [-7.414, 2.729, -15.31], [-0.813, 2.86, -15.185], [-3.063, 1.393, -15.116], [-10.017, 2.631, -14.816], [-7.664, 5.761, -14.551], [-5.184, 3.021, -14.202], [-2.519, 4.148, -13.803], [-0.211, 0.875, -13.686], [-5.057, 5.746, -13.278], [-9.714, 4.81, -12.928], [-7.852, 2.485, -12.88], [-2.662, 0.931, -12.753], [-10.426, 2.337, -12.271], [-7.289, 4.797, -12.287], [-0.176, 4.558, -12.049], [-5.586, 2.257, -11.799], [-1.686, 2.742, -11.55], [-3.89, 4.067, -11.628], [-9.892, 1.414, -9.997], [-2.002, 1.368, -9.724], [-7.878, 5.664, -9.982], [-5.87, 1.337, -9.672], [-11.844, 5.622, -9.799], [-3.91, 5.571, -9.654], [-9.836, 2.701, -7.958], [-1.97, 2.709, -7.794], [-5.928, 2.761, -7.803], [-7.899, 4.186, -7.984], [-11.796, 4.135, -7.881], [-3.933, 4.123, -7.748], [-7.889, 0.021, -5.943], [-9.826, 1.4, -5.938], [-3.942, 0.074, -5.861], [-5.929, 1.381, -5.876], [0.021, 0.028, -5.912], [-1.95, 1.362, -5.858], [-7.861, 4.171, -3.931], [-9.826, 2.732, -3.931], [-3.93, 4.171, -3.931], [-5.896, 2.732, -3.931], [0.0, 4.171, -3.931], [-1.965, 2.732, -3.931], [-7.861, 0.049, -1.965], [-9.826, 1.39, -1.965], [-3.93, 0.049, -1.965], [-5.896, 1.39, -1.965], [0.0, 0.049, -1.965], [-1.965, 1.39, -1.965], [-7.861, 4.171, 0.0], [-9.826, 2.732, 0.0], [-3.93, 4.171, 0.0], [-5.896, 2.732, 0.0], [0.0, 4.171, 0.0], [-1.965, 2.732, 0.0], [-7.861, 0.049, 1.965], [-9.826, 1.39, 1.965], [-3.93, 0.049, 1.965], [-5.896, 1.39, 1.965], [0.0, 0.049, 1.965], [-1.965, 1.39, 1.965], [-7.861, 4.171, 3.931], [-9.826, 2.732, 3.931], [-3.93, 4.171, 3.931], [-5.896, 2.732, 3.931], [0.0, 4.171, 3.931], [-1.965, 2.732, 3.931], [-7.855, 0.039, 5.912], [-9.825, 1.37, 5.85], [-3.941, 0.042, 5.902], [-5.905, 1.399, 5.923], [-0.021, 0.063, 5.883], [-1.981, 1.393, 5.899], [-0.021, 4.178, 7.828], [-3.93, 4.144, 7.861], [-7.907, 4.174, 7.913], [-9.872, 2.727, 7.768], [-5.933, 2.745, 7.904], [-1.951, 2.712, 7.885], [-3.891, 5.643, 9.781], [-7.927, 5.798, 9.732], [-11.72, 5.483, 9.874], [-9.919, 1.492, 9.751], [-1.872, 1.385, 9.866], [-5.854, 1.415, 9.922], [-10.125, 3.271, 11.274], [-4.06, 4.174, 11.728], [-5.968, 2.752, 11.804], [-6.748, 0.07, 11.976], [-3.258, 1.809, 11.878], [-0.919, 2.325, 12.064], [-0.057, 4.817, 12.353], [-9.181, 5.091, 12.744], [-8.236, 2.21, 12.534], [-10.681, 1.489, 13.296], [-4.283, 5.391, 13.723], [-6.735, 3.927, 14.122], [-1.512, 0.462, 13.958], [-0.754, 3.276, 14.461], [-6.182, 0.892, 14.782], [-8.488, 1.855, 15.05], [-2.838, 4.455, 15.233], [-11.586, 1.231, 15.389], [-9.068, 4.282, 15.103], [-3.032, 2.176, 15.643], [-5.562, 2.85, 16.231], [-4.417, 5.467, 16.591], [-1.324, 5.492, 16.709], [-7.485, 5.344, 16.65], [-10.541, 2.842, 16.711], [-10.297, 5.591, 16.805], [-1.278, 2.795, 17.335], [-7.779, 2.635, 17.343], [-4.461, 2.69, 18.228], [0.017, 4.17, 18.895], [-9.02, 4.105, 18.842], [-6.137, 4.12, 18.687], [-2.861, 4.17, 18.747], [0.028, 1.338, 18.857], [-9.004, 1.264, 18.896], [-6.1, 1.21, 18.621], [-2.82, 1.292, 18.706], [-10.389, 2.727, 20.797], [-7.442, 2.664, 20.627], [-4.572, 2.729, 20.56], [-1.46, 2.725, 20.804], [-10.344, 5.472, 20.856], [-7.429, 5.468, 20.676], [-4.572, 5.48, 20.577], [-1.436, 5.532, 20.756], [-8.788, 1.346, 22.595], [-6.016, 1.303, 22.548], [-3.304, 1.379, 22.494], [0.221, 1.375, 22.87], [-8.759, 4.023, 22.571], [-5.958, 4.074, 22.529], [-3.111, 4.06, 22.624], [0.003, 4.07, 22.872]]}}], "notes_on_the_results": {"notes": ["in all of its cells the two crystals have mixed, so the interface isn't abrupt: the barrier there is that of the mixed layer found, and not of the contact's own crystal and face, and the interface energy includes the heat of that reaction, as far as this thin cell and short search let it go", "the search could add or remove atoms at the chemical potentials given, as if from a reservoir, and the interface energy includes what that gained; had the two crystals been their only source, with pure elements left over or the alloy's proportions shifted, the same cells would give −1.59 J/m², or less if those elements reacted in turn"]}, "run_times": ["structure search with the learned potential PET-MAD, 6 runs (92 to 196 atoms): 472 to 755 s each on 16 vCPUs (AMD EPYC, Intel Xeon).", "r²SCAN relaxation in our DFT code, 3 runs (146 to 148 atoms): 215 to 571 s each on 16 vCPUs (AMD EPYC).", "r²SCAN single point in our DFT code (146 atoms): 894 s on 16 vCPUs (AMD EPYC).", "r²SCAN single point in our DFT code, 2 runs (148 atoms): 307 to 577 s each on 16 vCPUs (AMD EPYC)."]}